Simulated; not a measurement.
{"formula": "Nb3WMn8", "space_group": "P3m1", "property": "magnetic ground state among collinear orders", "method": {"name": "r²SCAN", "program": "dft", "known_error": "On metals of V to Ni other than oxides and halides in our tests, it told rightly whether a magnet has a net moment or is an antiferromagnet in 82 of 96, made strong magnets' net moments 14% too large on average, and gave moments to 13 of 22 that have no magnetic order. Its competing phases and elements may have used any of our builds. Put on one zero, their energies agreed within 0.13 meV per atom in nine of ten, but about one magnetic run in fifty ended in another state."}, "notes": ["The moments are spins alone, and a site's is that within a sphere whose radius is about 0.4 of its atom's shortest bond.", "A label such as Nb1 counts that element's sites, in the structure's order.", "The values with spin–orbit coupling rest on a further run, with no atom moved and the spins started along c. All the others leave it out.", "Plain r²SCAN's moments in the antiferromagnetic metals that we tested were about right where the measured ones are large, but 1 to 2 μB too high where those are about 2 μB or less. Plain r²SCAN also gives moments, small or large, to many metals that have no magnetic order."], "caution": "Some of these results are doubtful; see the notes after them.", "structure": {"cell": {"a": 4.987, "c": 8.001}, "sites": [["Nb", "1a", 0, 0, 0], ["Nb", "1a", 0, 0, 0.3666], ["Nb", "1b", "1/3", "2/3", 0.5094], ["W", "1b", "1/3", "2/3", 0.8677], ["Mn", "1c", "2/3", "1/3", 0.4357], ["Mn", "1c", "2/3", "1/3", 0.9355], ["Mn", "3d", 0.4942, 0.5058, 0.1842], ["Mn", "3d", 0.8387, 0.1613, 0.6878]], "relaxed_in": "r²SCAN", "starting_structure": "a calculated one from the Alexandria database"}, "values": {"magnetic_order": "antiferromagnetic", "kind_of_order_is_decided_in_this_method": true, "net_moment_μB_per_formula_unit": 0.0, "site_moments_μB": {"Nb1": [0.06, -0.06], "Nb2": [0.03, -0.03], "W": [0.11, -0.11], "Mn1": [2.89, -2.89], "Mn2": [2.79, -2.79], "Mn3": [2.95, -2.95, 2.9, -2.9], "Mn4": [2.92, -2.92, 2.89, -2.89]}, "with_spin_orbit": {"sizes_of_spin_moments_μB": {"Mn": {"from": 2.78, "to": 2.94}}}, "without_it_on_the_same_k_points": {"sizes_of_spin_moments_μB": {"Mn": {"from": 2.79, "to": 2.95}}}, "list_of_orders": [{"order": "the ground state's order (spins opposed in 2/3 of the Mn3–Mn3 pairs at 2.39 Å, all of the Mn2–Mn4 pairs at 2.48 Å, all of the Mn1–Mn3 pairs at 2.50 Å and 1/3 of the Mn2–Mn3 pairs at 4.24 Å)", "energy_meV_per_magnetic_atom": -136}, {"order": "spins opposed in 2/3 of the Mn3–Mn3 pairs at 2.39 Å, 2/3 of the Mn2–Mn4 pairs at 2.48 Å, 2/3 of the Mn1–Mn3 pairs at 2.50 Å and 2/3 of the Mn2–Mn3 pairs at 4.24 Å", "energy_meV_per_magnetic_atom": -90}, {"order": "spins opposed in 2/3 of the Mn3–Mn3 pairs at 2.39 Å, 2/3 of the Mn2–Mn4 pairs at 2.48 Å, 2/3 of the Mn1–Mn3 pairs at 2.50 Å and 1/3 of the Mn2–Mn3 pairs at 4.24 Å", "energy_meV_per_magnetic_atom": -89}, {"order": "spins opposed in none of the Mn3–Mn3 pairs at 2.39 Å, all of the Mn2–Mn4 pairs at 2.48 Å, none of the Mn1–Mn3 pairs at 2.50 Å and all of the Mn2–Mn3 pairs at 4.24 Å", "energy_meV_per_magnetic_atom": 0}]}, "ground_state": {"method": "r²SCAN", "program": "dft", "energy_above_hull_meV_per_atom": 31}, "notes_on_the_results": {"notes": ["By their coarse meshes of k-points, the list's energies can be several meV off.", "Spins are opposed in 2/3 of the Mn3–Mn3 pairs at 2.41 Å and in 2/3 of the Mn4–Mn4 pairs at 2.41 Å.", "This is the lowest state found from 69 collinear starts. The list's distances and energies, per Mn, are from rougher runs with fewer k-points, on one structure close to the final one. With the two compared states relaxed and with the full k-points, this state lies 85 meV per Mn below the state that parallel spins led to. Some spins of a parallel start turned over by themselves, so there is no relaxed parallel state to compare with. The list leaves out further states, from −64 up.", "By our own fit to the orders' energies, the couplings compete. So a non-collinear order, which this search leaves out, may be lower.", "In its magnetic order, a distortion strains the crystal by up to 1.2% and shifts atoms by up to 0.08 Å, which is averaged out in the structure that is given."]}}